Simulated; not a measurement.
{"series": "One C atom in each repeat of the asymmetric 52.2° boundary (3 -4 0)/(2 -11 10) (Σ75) of Cu (fcc)", "what_changes": "its site, of which the three lowest are chosen and the rest sampled", "about": "These values are gathered from the members' own records, and the series may have further members that aren't given here. A pair of members is compared in the methods that have both. The methods disagree on it if two put it in opposite orders, each by more than any stated margin, and it's otherwise too close to tell if one is within that margin. Signs are counted likewise. A percentage is null where the mean size is within the margin. Agreement between methods doesn't show that they're right.", "quantities": [{"quantity": "the added specific resistance at 300 K, in fΩ m²", "methods_and_checks": ["Plane-wave DFT, of one flat boundary in a small repeat, which r²SCAN relaxed from learned potentials' proposals. Clean, it has about 0.2 fΩ m² in r²SCAN. A resistance is from the Landauer transmission, and leaves out the perfect crystals' ballistic one. We found no usable measurement of what a known amount of an impurity adds to a boundary's resistance. On elemental metals' clean boundaries this method missed its lab check, as in earlier studies, since real polycrystals resisted up to several times as much. These energies haven't been compared with measurements."], "members": [{"member": "number 1 of a learned potential's 70 sites", "r²SCAN": 0.063, "PBEsol": 0.06, "LAK": 0.065}, {"member": "number 2 of a learned potential's 70 sites", "r²SCAN": 0.097, "PBEsol": 0.095, "LAK": 0.1}, {"member": "number 3 of a learned potential's 70 sites", "note": "Atoms in the middle between the two boundaries lie up to 0.2 Å from the crystal's sites, so the junction is strained where it meets the perfect crystals, and a longer cell may give other values. In r²SCAN, PBEsol and LAK: a crystal's potential in the slab strays from its bulk's by over 0.15 eV somewhere, so the slab may be too short.", "r²SCAN": 0.079, "PBEsol": 0.077, "LAK": 0.081}, {"member": "number 10 of a learned potential's 70 sites", "r²SCAN": 0.056, "PBEsol": 0.052, "LAK": 0.059}, {"member": "number 24 of a learned potential's 70 sites", "r²SCAN": 0.108, "PBEsol": 0.104, "LAK": 0.113}, {"member": "number 37 of a learned potential's 70 sites", "note": "Atoms in the middle between the two boundaries lie up to 0.2 Å from the crystal's sites, so the junction is strained where it meets the perfect crystals, and a longer cell may give other values. In r²SCAN and LAK: a crystal's potential in the slab strays from its bulk's by over 0.15 eV somewhere, so the slab may be too short.", "r²SCAN": 0.082, "PBEsol": 0.08, "LAK": 0.085}, {"member": "number 50 of a learned potential's 70 sites", "r²SCAN": 0.105, "PBEsol": 0.102, "LAK": 0.111}, {"member": "number 64 of a learned potential's 70 sites", "note": "Atoms in the middle between the two boundaries lie up to 0.2 Å from the crystal's sites, so the junction is strained where it meets the perfect crystals, and a longer cell may give other values. In r²SCAN, PBEsol and LAK: a crystal's potential in the slab strays from its bulk's by over 0.15 eV somewhere, so the slab may be too short.", "r²SCAN": 0.067, "PBEsol": 0.064, "LAK": 0.07}], "agreement": {"margin": 0.003, "all methods": {"on_each_member's_sign": {"agree": 8, "disagree": 0}, "on_each_pair's_order": {"agree": 26, "disagree": 0, "too_close_to_tell": 2}}, "PBEsol against r²SCAN": {"on_each_member's_sign": {"agree": 8, "disagree": 0}, "on_each_pair's_order": {"agree": 26, "disagree": 0, "too_close_to_tell": 2}, "mean_difference": -0.00288, "mean_absolute_difference_as_percent_of_the_mean_size": 3.5, "mean_absolute_difference_in_changes_between_members_as_percent_of_their_mean_size": 4.0}, "LAK against r²SCAN": {"on_each_member's_sign": {"agree": 8, "disagree": 0}, "on_each_pair's_order": {"agree": 26, "disagree": 0, "too_close_to_tell": 2}, "mean_difference": 0.00338, "mean_absolute_difference_as_percent_of_the_mean_size": 4.1, "mean_absolute_difference_in_changes_between_members_as_percent_of_their_mean_size": 6.4}}}, {"quantity": "the segregation energy from the bulk, in eV for each guest, which favours the boundary if negative", "methods_and_checks": ["Plane-wave DFT, of one flat boundary in a small repeat, which r²SCAN relaxed from learned potentials' proposals. Clean, it has about 0.2 fΩ m² in r²SCAN. A resistance is from the Landauer transmission, and leaves out the perfect crystals' ballistic one. We found no usable measurement of what a known amount of an impurity adds to a boundary's resistance. On elemental metals' clean boundaries this method missed its lab check, as in earlier studies, since real polycrystals resisted up to several times as much. These energies haven't been compared with measurements."], "members": [{"member": "number 1 of a learned potential's 70 sites", "r²SCAN": -1.02, "PBEsol": -1.06, "RPBE": -0.74}, {"member": "number 2 of a learned potential's 70 sites", "r²SCAN": -0.91, "PBEsol": -0.94, "RPBE": -0.65}, {"member": "number 3 of a learned potential's 70 sites", "note": "Atoms in the middle between the two boundaries lie up to 0.2 Å from the crystal's sites, so the junction is strained where it meets the perfect crystals, and a longer cell may give other values. In r²SCAN, PBEsol and LAK: a crystal's potential in the slab strays from its bulk's by over 0.15 eV somewhere, so the slab may be too short.", "r²SCAN": -0.8, "PBEsol": -0.83, "RPBE": -0.54}, {"member": "number 10 of a learned potential's 70 sites", "r²SCAN": -0.68, "PBEsol": -0.73, "RPBE": -0.41}, {"member": "number 24 of a learned potential's 70 sites", "r²SCAN": -0.59, "PBEsol": -0.6, "RPBE": -0.38}, {"member": "number 37 of a learned potential's 70 sites", "note": "Atoms in the middle between the two boundaries lie up to 0.2 Å from the crystal's sites, so the junction is strained where it meets the perfect crystals, and a longer cell may give other values. In r²SCAN and LAK: a crystal's potential in the slab strays from its bulk's by over 0.15 eV somewhere, so the slab may be too short.", "r²SCAN": -0.52, "PBEsol": -0.52, "RPBE": -0.33}, {"member": "number 50 of a learned potential's 70 sites", "r²SCAN": -0.3, "PBEsol": -0.29, "RPBE": -0.19}, {"member": "number 64 of a learned potential's 70 sites", "note": "Atoms in the middle between the two boundaries lie up to 0.2 Å from the crystal's sites, so the junction is strained where it meets the perfect crystals, and a longer cell may give other values. In r²SCAN, PBEsol and LAK: a crystal's potential in the slab strays from its bulk's by over 0.15 eV somewhere, so the slab may be too short.", "r²SCAN": -0.27, "PBEsol": -0.28, "RPBE": -0.12}], "agreement": {"margin": 0.1, "all methods": {"on_each_member's_sign": {"agree": 8, "disagree": 0}, "on_each_pair's_order": {"agree": 22, "disagree": 0, "too_close_to_tell": 6}}, "PBEsol against r²SCAN": {"on_each_member's_sign": {"agree": 8, "disagree": 0}, "on_each_pair's_order": {"agree": 24, "disagree": 0, "too_close_to_tell": 4}, "mean_difference": -0.02, "mean_absolute_difference_as_percent_of_the_mean_size": 3.5, "mean_absolute_difference_in_changes_between_members_as_percent_of_their_mean_size": 7.6}, "RPBE against r²SCAN": {"on_each_member's_sign": {"agree": 8, "disagree": 0}, "on_each_pair's_order": {"agree": 23, "disagree": 0, "too_close_to_tell": 5}, "mean_difference": 0.216, "mean_absolute_difference_as_percent_of_the_mean_size": 34.0, "mean_absolute_difference_in_changes_between_members_as_percent_of_their_mean_size": 22.2}}}]}